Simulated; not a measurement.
{"formula": "Ag3AuZn2", "space_group": "C2/m", "property": "Mössbauer parameters", "of": {"nucleus": "197Au"}, "method": {"name": "r²SCAN", "program": "dft", "known_error": "Those of linear gold(I) were 11 to 38% too small, and those of square-planar gold(III) up to 1.9 mm/s off, most of all where the measured one is near zero."}, "notes": ["Spin–orbit coupling is left out, which can move the gradients at and beside Au. In our tests it moved some heavy elements' by next to nothing, and Bi's in Bi₂Se₃ by over half."], "values": {"sites": {"Au": {"isomer_shift_mm_per_s": null, "quadrupole_splitting_mm_per_s": 0.8, "Vzz_1e21_V_per_m2": 7.38, "asymmetry": 0.4, "Vzz_axis": "along its bonds to Ag and Zn"}}}, "structure": {"cell": {"a": 18.422, "b": 4.543, "c": 4.904, "beta": 103.69}, "sites": [["Ag", "4i", 0.0393, 0, 0.2798], ["Ag", "4i", 0.2863, 0, 0.9238], ["Ag", "4i", 0.368, 0, 0.5104], ["Au", "4i", 0.1244, 0, 0.8444], ["Zn", "4i", 0.2049, 0, 0.3891], ["Zn", "4i", 0.4441, 0, 0.1015]], "relaxed_in": "r²SCAN", "starting_structure": "a calculated one from the Alexandria database"}, "ground_state": {"method": "r²SCAN", "program": "dft", "energy_above_hull_meV_per_atom": 55, "magnetic_order": "none"}, "notes_on_the_results": {"notes": ["The parameters are for atoms at rest. Velocities are for the γ ray of 77.3 keV. The splitting has the sign of eQVzz, for the ground level's tabulated quadrupole moment Q of +547 mb (Stone, IAEA, INDC(NDS)-0833, 2021).", "At Au the isomer shift comes out as +1.91 mm/s.", "At Au, a coarser mesh of k-points changes the quadrupole splitting by 0.08 mm/s.", "By Löwdin's projections in the DFT code, Au's d orbitals hold 9.79 electrons, and dxy + dx²−y² − (dxz + dyz)/2 − dz² is −0.01, with z along the axis of Vzz. These counts move charge from anions to cations, so they compare only between sites with like neighbours, and to about 0.03 electron. A positive imbalance makes Vzz more positive, but uneven p orbitals, which aren't counted, often outweigh it.", "The isomer shift is against a source in Pt, from the density at the nucleus by a straight line that is fitted to the measured shifts of 12 sites. It misses those by nearly a fifth of their range, so the shift isn't given as a value.", "The remaining notes are on the crystal's structure and ground state.", "The crystal's relaxation began in space group P-1 with 12 atoms in the primitive cell, and ended within 0.03 Å of the higher symmetry of space group C2/m."]}, "run_times": {"this_property": ["r²SCAN single point with electric field gradients (12 atoms, 1,056 k-points): 90 s on 16 vCPUs (Intel Xeon).", "r²SCAN single point with electric field gradients on a coarser k-mesh as a check (12 atoms, 540 k-points): 64 s on 16 vCPUs (Intel Xeon).", "r²SCAN single point (12 atoms, 540 k-points): 73 s on 16 vCPUs (Intel Xeon).", "Together these used 61 vCPU-minutes."]}}